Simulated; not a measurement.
{"formula": "Na4ScIn3S8", "space_group": "R-3m", "property": "relaxed structure and formation energy", "method": {"name": "r²SCAN", "program": "dft", "known_error": "On compounds other than oxides and halides in our tests, it missed measured formation enthalpies by 0.06 eV per atom and volumes by 1.6% on average. Its competing phases and elements may have used any of our builds. Put on one zero, their energies agreed within 0.13 meV per atom in nine of ten, but about one magnetic run in fifty ended in another state."}, "notes": ["A learned potential took the relaxation's first steps, and DFT finished it. No distortion of lower symmetry was looked for, except any that an order of spins or orbitals brings, so the crystal may be unstable against one.", "The hull is built from a list of measured and predicted phases of these elements, in the same method. Most of those were relaxed by a learned potential and then loosely by DFT, which in a few left the potential's cell as it was.", "In our tests the cohesive energies of 22 transition metals missed by 0.4 eV per atom on average, and a compound carries its elements' errors in proportion.", "A label such as Na1 counts that element's sites, in the structure's order.", "The formation energy is relative to bcc Na, hcp Sc (ferromagnetic in r²SCAN, unlike the real metal; the moments lower that metal by about 40 meV per Sc atom), tetragonal In and orthorhombic S₈.", "Our list of phases has no other structure of this formula, so none was compared.", "The gap in r²SCAN is typically 20 to 30% too narrow, by our tests."], "caution": "Some of these results are doubtful; see the notes after them.", "structure": {"cell": {"a": 7.618, "c": 19.878}, "sites": [["Na", "3a", 0, 0, 0], ["Na", "9e", 0.5, 0, 0], ["Sc", "3b", 0, 0, 0.5], ["In", "9d", 0.5, 0, 0.5], ["S", "6c", 0, 0, 0.2392], ["S", "18h", 0.1648, 0.8352, 0.5735]], "relaxed_in": "r²SCAN", "before_relaxation": {"source": "a calculated one from the Alexandria database", "space_group": "R-3m", "cell": {"a": 7.665, "c": 20.099}, "sites": [["Na", "3a", 0, 0, 0], ["Na", "9e", 0.5, 0, 0], ["Sc", "3b", 0, 0, 0.5], ["In", "9d", 0.5, 0, 0.5], ["S", "6c", 0, 0, 0.2389], ["S", "18h", 0.1641, 0.8359, 0.5734]]}}, "values": {"formation_energy_eV_per_atom": -1.321, "energy_above_hull_meV_per_atom": 14, "cohesive_energy_eV_per_atom": 3.77, "band_gap_eV": 2.08, "density_g_per_cm3": 3.68, "volume_Å3_per_atom": 20.81, "magnetic_order": "none", "dimensions_of_bonding": 3, "is_polar": false, "nearest_neighbours_Å": {"Sc–S": 2.62, "In–S": 2.63, "Na–S": 2.87}, "neighbours": {"Na1": "6 S at 2.89 Å [NaS₆ octahedron, angles 83 to 97°]", "Na2": "6 S (4 at 2.87 and 2 at 2.89 Å) [NaS₆ octahedron, angles 82 to 98°]", "Sc": "6 S at 2.62 Å [ScS₆ octahedron]", "In": "6 S (2 at 2.63 and 4 at 2.65 Å) [InS₆ octahedron, angles 87 to 93°]", "S1": "3 In at 2.63 Å and 3 Na at 2.89 Å", "S2": "1 Sc at 2.62 Å, 2 In at 2.65 Å and 3 Na (2 at 2.87 and 1 at 2.89 Å)"}, "shortest_distances_of_other_pairs_Å": {"Na–Na": 3.81, "Sc–In": 3.81, "In–In": 3.81, "Na–Sc": 3.98, "Na–In": 3.98}, "lowest_mixture_of_other_formulas": [{"formula": "NaInS2", "space_group": "R-3m", "share_of_atoms": 0.75, "formation_energy_eV_per_atom": -1.107, "structure_is_from": "the Materials Project"}, {"formula": "NaScS2", "space_group": "R-3m", "share_of_atoms": 0.25, "formation_energy_eV_per_atom": -2.018, "structure_is_from": "the Materials Project"}], "energy_above_that_mixture_meV_per_atom": 14}, "notes_on_the_results": {"notes": ["Through its 6 S, Na1 shares edges with 6 Na and 6 In, and corners with 6 Sc. Through its 6 S, Na2 shares edges with 6 Na, 2 Sc and 4 In, and corners with 6 In. Through its 6 S, Sc shares edges with 6 Na and 6 In, and corners with 6 Na. Through its 6 S, In shares edges with 6 Na, 2 Sc and 4 In, and corners with 6 Na.", "No moments survive from a start with parallel spins.", "Whether the band gap is direct is left open, since the calculated cell is nearly 4 copies of a smaller one, whose bands it folds together."]}, "run_times": {"relaxation_and_ground_state": ["The learned potential PET-MAD, first guess at the structure, which DFT may not use (16 atoms): 12 s on 4 vCPUs (AMD EPYC).", "r²SCAN single point, 2 runs (16 atoms): 14 s (3×3×3 k-mesh, spin-polarised) and 18 s (5×5×5 k-mesh) on 4 vCPUs (Intel Xeon).", "r²SCAN relaxation (16 atoms, 3×3×3 k-mesh, 5 steps): 15 s on 4 vCPUs (Intel Xeon).", "r²SCAN single point with band energies, 5 runs (16 atoms, 3×3×3 k-mesh): from 9 s (bands at 6 k-points) to 18 s (bands at 40 k-points) on 4 vCPUs (Intel Xeon), summing to 66 s.", "Together these used 8.3 vCPU-minutes."]}}